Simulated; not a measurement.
{"formula": "CePd2GeSi", "space_group": "I4mm", "property": "relaxed structure and formation energy", "method": {"name": "r²SCAN", "program": "dft", "known_error": "On alloys and other crystals with few anions or none in our tests, it missed measured formation enthalpies by 0.05 eV per atom and volumes by 1.5% on average. Its competing phases and elements may have used any of our builds. Put on one zero, their energies agreed within 0.13 meV per atom in nine of ten, but about one magnetic run in fifty ended in another state."}, "notes": ["A learned potential took the relaxation's first steps, and DFT finished it. No distortion of lower symmetry was looked for, except any that an order of spins or orbitals brings, so the crystal may be unstable against one.", "The hull is built from a list of measured and predicted phases of these elements, in the same method. Most of those were relaxed by a learned potential and then loosely by DFT, which in a few left the potential's cell as it was.", "In our tests the cohesive energies of 22 transition metals missed by 0.4 eV per atom on average, and a compound carries its elements' errors in proportion.", "The states at the Fermi level are averaged over about 0.1 eV.", "Our list of phases has no other structure of this formula, so none was compared.", "The relaxed crystal is itself among the listed phases, one from the Materials Project.", "r²SCAN leaves the 4f electron of trivalent Ce at the Fermi level, which can make an insulator a metal. A partly filled 4f shell has several states in r²SCAN, and a calculation can end in one that is up to 0.1 eV per atom above the lowest.", "r²SCAN can give a metal moments that are too large, or that the real one lacks, and can choose the wrong order.", "The moment on Ce is the spin alone, without the orbital moment, which opposes the spin and is usually larger."], "structure": {"cell": {"a": 4.289, "c": 9.989}, "sites": [["Ce", "2a", 0, 0, 0], ["Pd", "4b", 0, 0.5, 0.2449], ["Ge", "2a", 0, 0, 0.3841], ["Si", "2a", 0, 0, 0.6258]], "relaxed_in": "r²SCAN", "before_relaxation": {"source": "a calculated one from the Materials Project", "space_group": "I4mm", "cell": {"a": 4.254, "c": 10.156}, "sites": [["Ce", "2a", 0, 0, 0], ["Pd", "4b", 0, 0.5, 0.2431], ["Ge", "2a", 0, 0, 0.3856], ["Si", "2a", 0, 0, 0.623]]}}, "values": {"formation_energy_eV_per_atom": -0.893, "energy_above_hull_meV_per_atom": 0, "cohesive_energy_eV_per_atom": 5.04, "band_gap_eV": 0.0, "states_at_fermi_level_per_eV_per_atom": 0.6, "unenhanced_sommerfeld_coefficient_mJ_per_K2_per_mol_of_atoms": 1.41, "density_g_per_cm3": 8.2, "volume_Å3_per_atom": 18.38, "magnetic_order": "antiferromagnetic", "kind_of_order_is_decided_in_this_method": true, "net_moment_μB_per_formula_unit": 0.0, "dimensions_of_bonding": 3, "is_polar": true, "nearest_neighbours_Å": {"Ge–Si": 2.41, "Pd–Si": 2.45, "Ce–Ge": 3.25}, "neighbours": {"Ce": "4 Ge at 3.25 Å, 8 Pd (4 at 3.25 and 4 at 3.33 Å) and 4 Si at 3.28 Å [1 more Si at 3.74 Å]", "Pd": "2 Si at 2.45 Å, 2 Ge at 2.56 Å, 4 Pd at 3.03 Å and 4 Ce (2 at 3.25 and 2 at 3.33 Å)", "Ge": "1 Si at 2.41 Å, 4 Pd at 2.56 Å and 4 Ce at 3.25 Å [1 more Ce at 3.84 Å]", "Si": "1 Ge at 2.41 Å, 4 Pd at 2.45 Å and 4 Ce at 3.28 Å [1 more Ce at 3.74 Å]"}, "lowest_mixture_of_other_formulas": [{"formula": "CePd2Ge2", "space_group": "I4/mmm", "share_of_atoms": 0.5, "formation_energy_eV_per_atom": -0.843, "structure_is_from": "the Materials Project"}, {"formula": "CePd2Si2", "space_group": "I4/mmm", "share_of_atoms": 0.5, "formation_energy_eV_per_atom": -0.941, "structure_is_from": "the Materials Project"}], "energy_above_that_mixture_meV_per_atom": -1}, "notes_on_the_results": {"notes": ["The formation energy is relative to fcc Ce, fcc Pd (ferromagnetic in r²SCAN, unlike the real metal; the moments lower that metal by about 10 meV per Pd atom), diamond Ge and diamond Si."]}, "run_times": {"relaxation_and_ground_state": ["The learned potential PET-MAD, first guess at the structure, which DFT may not use (5 atoms): 8 s on 4 vCPUs (AMD EPYC).", "r²SCAN single point, 9 runs: from 11 s (5 atoms, 400 k-points, light settings) to 70 s (5 atoms, 972 k-points, spin-polarised) on 4 vCPUs (Intel Xeon), summing to 4.8 min.", "r²SCAN single point, 2 runs (10 atoms, spin-polarised): 23 s (256 k-points, light settings) and 26 s (512 k-points) on 16 vCPUs.", "r²SCAN relaxation (5 atoms, 512 k-points, spin-polarised, 6 steps): 14 s on 16 vCPUs (Intel Xeon).", "r²SCAN single point (5 atoms, 392 k-points, spin-polarised, light settings): 48 s on 4 vCPUs (Intel Xeon).", "r²SCAN single point with band energies (10 atoms, 512 k-points, bands at 314 k-points, spin-polarised): 1.7 min on 16 vCPUs (Intel Xeon).", "Together these used 67 vCPU-minutes."]}}